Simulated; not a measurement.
{"formula": "Rb3Ca2NpO6", "space_group": "C2/m", "property": "effective masses", "method": {"name": "r²SCAN without spin–orbit coupling or phonons, as the bare bands' conductivity masses, averaged over each edge's carriers at 300 K", "program": "The DFT code and BoltzTraP2 26.3.1"}, "notes": ["A carrier's mass is the harmonic mean over directions.", "The distance to the next band is the least at one k-point, among the states within 0.1 eV of the edge.", "A density-of-states mass is that of one band with both spins which would hold as many carriers.", "The moments are held in their order, which a real crystal may have lost at 300 K. Another order, even of nearly the same energy, can halve or double a heavy mass.", "Values are capped at 50 mₑ. A heavier mass is only rough, and the interpolation's noise can make it far too light.", "In reality an actinide's 5f bands are much changed by spin–orbit coupling and by correlation, which are left out, so the figures for any edge that is made of them are only a rough guide.", "Coordinates of k are in the reciprocal axes of the conventional cell.", "The remaining notes are on the crystal's structure and ground state.", "A partly filled 5f shell has several states in r²SCAN, and a calculation can end in one that is up to 0.1 eV per atom above the lowest, with another gap and another ranking of the magnetic orders.", "The ground state's moments on neptunium are the spins alone, without the orbital moments that spin–orbit coupling brings. The real moments on neptunium, and their order, may be quite different, or they may vanish.", "r²SCAN puts the filled 5f levels of neptunium too high and the empty ones too low, so the real gap may be much wider than r²SCAN's, as it was by 1.5 to 2 eV in our tests of three dioxides.", "With spin–orbit coupling a gap in r²SCAN is usually too narrow, so it needn't be nearer the real one than the gap without.", "r²SCAN can choose the wrong magnetic order, or give one to a crystal that really has none."], "caution": "Some of these results are doubtful; see the notes after them.", "values": {"electron_mass_mₑ": 12, "electron_masses_by_direction_mₑ": {"along a": 7.0, "along b": 10, "normal to the ab plane": "over 50"}, "electron_density_of_states_mass_mₑ": 6.7, "effective_density_of_conduction_states_at_300_K_per_cm3": 4.4e+20, "conduction_bottom_at": "Γ", "distance_to_the_next_conduction_band_of_its_spin_eV": 0.03, "distance_to_the_conduction_bottom_of_the_other_spin_eV": 0.5, "hole_mass_mₑ": 24, "hole_masses_by_direction_mₑ": {"at 10° from [101]": 14, "at 4° from [10−1]": 21, "along b": "over 50"}, "hole_density_of_states_mass_mₑ": 11, "effective_density_of_valence_states_at_300_K_per_cm3": 9.1e+20, "valence_top_at": "near k = (0.5, 0, −0.45)", "distance_to_the_next_valence_band_of_its_spin_eV": 0.5, "distance_to_the_valence_top_of_the_other_spin_eV": 2.06}, "structure": {"cell": {"a": 6.08, "b": 10.465, "c": 6.763, "beta": 107.09}, "sites": [["Rb", "2a", 0, 0, 0], ["Rb", "4g", 0, 0.3279, 0], ["Ca", "4h", 0, 0.166, 0.5], ["Np", "2d", 0, 0.5, 0.5], ["O", "4i", 0.2539, 0, 0.6796], ["O", "8j", 0.2124, 0.3488, 0.6775]], "relaxed_in": "r²SCAN", "starting_structure": "a calculated one from the Alexandria database"}, "ground_state": {"method": "r²SCAN", "program": "dft", "energy_above_hull_meV_per_atom": 0, "magnetic_order": "ferromagnetic", "kind_of_order_is_decided_in_this_method": false}, "notes_on_the_results": {"notes": ["Electrons, whose edge lies at Γ: 7.04 mₑ along a, 10.0 along b and 200 normal to the ab plane, with a harmonic mean of 12.1. Their density-of-states mass, that of one band with both spins which would hold as many carriers as all their valleys do, is 6.74 mₑ. At the edge's own wavevector, the next band of its spin lies 0.16 eV higher. Among the states within 0.1 eV of the edge, that vertical distance falls to about 0.03 eV. The other spin's edge lies about 0.50 eV higher.", "Holes, whose edge lies at a point near k = (0.5, 0, −0.45): 14.5 mₑ at 10° from [101], 20.6 at 4° from [10−1] and 180 along b, with a harmonic mean of 24.4. Their density-of-states mass, that of one band with both spins which would hold as many carriers as all their valleys do, is 10.9 mₑ. At the edge's own wavevector, the next band of its spin lies 0.56 eV lower. Among the states within 0.1 eV of the edge, that vertical distance falls to about 0.50 eV. The other spin's edge lies about 2.06 eV lower.", "HSE06 puts the valence top at zone-boundary point k = (0, 1, 0), so the holes' masses may differ from these.", "The gap of these bands, 1.12 eV, is well under HSE06's, 3.06, so their edges may be other states than the real ones, or have other shapes.", "The remaining notes are on the crystal's structure and ground state.", "The magnetic order is undecided, since the lowest states are too close to rank with confidence."], "on_the_method": {"known_error": "We have no test on magnets or on bands as narrow as its electrons' and holes', whose masses depend strongly on the functional, and whose real carriers often hop as small polarons."}}, "run_times": {"this_property": ["r²SCAN single point with band energies, 5 runs (12 atoms, 192 k-points, spin-polarised): from 16 s (bands at 1 k-point) to 1.8 min (bands at 320 k-points) on 16 vCPUs, summing to 5.0 min.", "BoltzTraP2, band interpolation and Boltzmann transport (12 atoms, 6 bands, 109 irreducible k-points): 6 s on 4 vCPUs (AMD EPYC).", "Together these used 80 vCPU-minutes."]}}